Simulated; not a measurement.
{"series": "Core levels after adsorption of fluorinating gases on bare monoclinic HfO₂(001)", "what_changes": "the gas", "about": "These values are gathered from the members' own records, and the series may have further members that aren't given here. A pair of members is compared in the methods that have both. The methods disagree on it if two put it in opposite orders, each by more than any stated margin, and it's otherwise too close to tell if one is within that margin. Signs are counted likewise. A percentage is null where the mean size is within the margin. Agreement between methods doesn't show that they're right.", "quantities": [{"quantity": "F 1s binding energy from the clean face's vacuum level, in eV", "methods_and_checks": ["Plane-wave PAW DFT in VASP 6.6.1, as the difference of total energies with and without a core hole, corrected on a surface for the hole's periodic images. Each functional takes the same structure, which r²SCAN+rVV10 in our DFT code relaxed, mostly from a learned potential's proposal. Each element's binding energies are tied to one measured line, so the functionals' agreement on their size shows little, and it's their changes between members that test them. The runs have a frozen core, and on our test molecules r²SCAN's 2p shifts of Al, Si, P and S were on average 6 to 7% larger than all-electron PySCF's, by up to 0.6 eV, and some metals' were off by as large a share or more. A small shift whose initial- and final-state parts nearly cancel can be off by a larger one. A member with unlike atoms of an element gives the sort that its note names. Unless the quantity names an element, that atom can be of another element from one member to the next, as the one that binds comes first. Outside metals each face has its own zero, its vacuum level, so a change of binding energy between faces includes that of their potentials, and spectra wouldn't show it as it stands. Members can differ in their site and coverage, and their own records have the known errors."], "members": [{"member": "NF3", "note": "1s of F in NF3, bonded to N, and to Hf of the surface; its own record has a doubt; its sort is unchecked against measurements. Its energy was slow to settle, probably as electrons drifted into a level that the hole pulls down, so every functional's value may include some or all of that transfer. Its values, but for PBEsol's, are from a second start, which stops sooner, with less transfer of electrons, and where a transfer is real the first may be the better.", "HSE06": 693.12, "PBEsol": 692.84}, {"member": "SF6", "note": "1s of F in SF6, bonded to S, and to Hf of the surface; its sort is unchecked against measurements", "r²SCAN": 694.33, "HSE06": 694.34, "PBEsol": 694.14}, {"member": "XeF2", "note": "1s of F in XeF2, bonded to Xe, and to Hf of the surface; its own record has a doubt; its sort is unchecked against measurements. Its energy was slow to settle, probably as electrons drifted into a level that the hole pulls down, so every functional's value may include some or all of that transfer.", "HSE06": 691.11, "PBEsol": 691.09}]}, {"quantity": "shift of the named atom's line from the free molecule's, in eV", "methods_and_checks": ["Plane-wave PAW DFT in VASP 6.6.1, as the difference of total energies with and without a core hole, corrected on a surface for the hole's periodic images. Each functional takes the same structure, which r²SCAN+rVV10 in our DFT code relaxed, mostly from a learned potential's proposal. Each element's binding energies are tied to one measured line, so the functionals' agreement on their size shows little, and it's their changes between members that test them. The runs have a frozen core, and on our test molecules r²SCAN's 2p shifts of Al, Si, P and S were on average 6 to 7% larger than all-electron PySCF's, by up to 0.6 eV, and some metals' were off by as large a share or more. A small shift whose initial- and final-state parts nearly cancel can be off by a larger one. A member with unlike atoms of an element gives the sort that its note names. Unless the quantity names an element, that atom can be of another element from one member to the next, as the one that binds comes first. Outside metals each face has its own zero, its vacuum level, so a change of binding energy between faces includes that of their potentials, and spectra wouldn't show it as it stands. Members can differ in their site and coverage, and their own records have the known errors."], "members": [{"member": "NF3", "note": "1s of F in NF3, bonded to N, and to Hf of the surface; counted from free NF3's F bonded to N; its own record has a doubt; its sort is unchecked against measurements. Its energy was slow to settle, probably as electrons drifted into a level that the hole pulls down, so every functional's value may include some or all of that transfer. Its values, but for PBEsol's, are from a second start, which stops sooner, with less transfer of electrons, and where a transfer is real the first may be the better.", "HSE06": -1.73, "PBEsol": -1.93}, {"member": "SF6", "note": "1s of F in SF6, bonded to S, and to Hf of the surface; counted from free SF6's F bonded to S; its sort is unchecked against measurements", "r²SCAN": -0.55, "HSE06": -0.55, "PBEsol": -0.65}, {"member": "XeF2", "note": "1s of F in XeF2, bonded to Xe, and to Hf of the surface; counted from free XeF2's F bonded to Xe; its own record has a doubt; its sort is unchecked against measurements. Its energy was slow to settle, probably as electrons drifted into a level that the hole pulls down, so every functional's value may include some or all of that transfer.", "HSE06": -0.11, "PBEsol": -0.37}]}, {"quantity": "shift from the substrate's own line, of a surface atom that the species has changed, in eV", "methods_and_checks": ["Plane-wave PAW DFT in VASP 6.6.1, as the difference of total energies with and without a core hole, corrected on a surface for the hole's periodic images. Each functional takes the same structure, which r²SCAN+rVV10 in our DFT code relaxed, mostly from a learned potential's proposal. Each element's binding energies are tied to one measured line, so the functionals' agreement on their size shows little, and it's their changes between members that test them. The runs have a frozen core, and on our test molecules r²SCAN's 2p shifts of Al, Si, P and S were on average 6 to 7% larger than all-electron PySCF's, by up to 0.6 eV, and some metals' were off by as large a share or more. A small shift whose initial- and final-state parts nearly cancel can be off by a larger one. A member with unlike atoms of an element gives the sort that its note names. Unless the quantity names an element, that atom can be of another element from one member to the next, as the one that binds comes first. Outside metals each face has its own zero, its vacuum level, so a change of binding energy between faces includes that of their potentials, and spectra wouldn't show it as it stands. Members can differ in their site and coverage, and their own records have the known errors."], "members": [{"member": "NF3", "note": "4f7/2 of surface Hf bonded to 5 O, and to F of the species; its sort is unchecked against measurements", "r²SCAN": 0.12, "HSE06": 0.14, "PBEsol": 0.13}, {"member": "SF6", "note": "4f7/2 of surface Hf bonded to 5 O, and to F of the species; its sort is unchecked against measurements", "r²SCAN": 0.11, "HSE06": 0.13, "PBEsol": 0.12}, {"member": "XeF2", "note": "4f7/2 of surface Hf bonded to 5 O, and to F of the species; its sort is unchecked against measurements", "r²SCAN": 0.16, "HSE06": 0.18, "PBEsol": 0.17}], "agreement": {"margin": 0.1, "all methods": {"on_each_member's_sign": {"agree": 3, "disagree": 0}, "on_each_pair's_order": {"agree": 0, "disagree": 0, "too_close_to_tell": 3}}, "HSE06 against r²SCAN": {"on_each_member's_sign": {"agree": 3, "disagree": 0}, "on_each_pair's_order": {"agree": 0, "disagree": 0, "too_close_to_tell": 3}, "mean_difference": 0.02, "mean_absolute_difference_as_percent_of_the_mean_size": 15.4, "mean_absolute_difference_in_changes_between_members_as_percent_of_their_mean_size": null}, "PBEsol against r²SCAN": {"on_each_member's_sign": {"agree": 3, "disagree": 0}, "on_each_pair's_order": {"agree": 0, "disagree": 0, "too_close_to_tell": 3}, "mean_difference": 0.01, "mean_absolute_difference_as_percent_of_the_mean_size": 7.7, "mean_absolute_difference_in_changes_between_members_as_percent_of_their_mean_size": null}}}]}